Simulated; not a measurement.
{"material": "amorphous SiO₂/largely crystalline HfO₂ with an oxide layer of 75% Zr and 25% Dy", "family": "dipole layers between amorphous silica and largely crystalline hafnia", "design": {"dopant": "Dy", "codopant": "Zr", "share": 75}, "added_cations_1e14_per_cm2": {"Dy": 1.81, "Zr": 5.44}, "method": "Learned potentials made this structure. NEP89 quenched the two films, and PET-MAD relaxed them, and then, with every mass set to 25 u, melted the middle of the stack at 5000 K, held it at 3200 K for 4.5 ps, cooled it to 1400 K in 9 ps and then to 100 K, and relaxed it. r²SCAN in our DFT code at 500 eV (PAW, Γ point, dipole correction) then relaxed it for up to 12 steps, towards 0.12 eV/Å. Atoms tagged 0 stayed where the potentials put them, and those tagged 2 moved as one body. The undoped stacks' and crystalline oxides' values were calculated beforehand in our DFT code, with the same PAW files. A threshold shift is the vacuum step of a blank, which is the same stack with a layer of HfO₂, less this stack's. The learned potential is poor for open 4f shells, so it melted Y in place of Dy, and only the DFT relaxation tells the two apart. There Dy is trivalent, with its 4f electrons held in the core, so their levels are left out of the gap.", "check_against_measurements": "This method missed its check: for six elements, differences between mean shifts were 0.32 V off, where 0.25 was allowed and predicting no change gives 0.44. That supports a large change's direction, and not its size. The other quantities are unchecked. Measured with Dy alone, in other stacks: about −0.25 V from a 1 nm cap, of which an unknown share reached the interface (Van Elshocht et al., Journal of Vacuum Science and Technology B 27, 209, 2009). No measured shift was compared for Zr.", "limits": "There is no silicon channel, gate metal or fixed charge, and the layer was put at the interface by hand. The potentials have no explicit long-range electrostatics. PET-MAD's energies favour large dipoles more than r²SCAN's do, so it probably exaggerates differences between layers. The slab's free faces can set its gap. The melt's height is fixed by an assumed volume for each oxide, which the added thickness mostly repeats.", "note": "This is one small glass. Its step scatters from glass to glass by 0.6 to 1.2 V, depending on the layer, so only the mean of many is a prediction. A state's shares are as our DFT code divides it among the atoms, and another division would give other shares.", "caution": "Some of these results are doubtful; see the notes after them.", "zero_of_the_shifts": "The blank only adds HfO₂ to HfO₂, which should shift nothing, yet its vacuum step lies 0.26 ± 0.05 V from that of the stack with no layer, for an unknown cause. So the zero of these shifts is unsure by about that much, and those from the blank were mostly more negative than the measured ones. This layer's mean shift is negative from the blank and positive from the stack with no layer, so the calculation doesn't show which way it moves a threshold.", "threshold_shift_of_all_cells_V": {"mean": -0.199, "standard_error": 0.063, "cells": 128, "mean_from_the_stack_with_no_layer": 0.065}, "r2SCAN": {"vacuum_step_hafnia_less_silica_eV": -0.922, "slab_gap_eV": 4.235, "highest_filled_state_shares": {"O": 0.96, "Si": 0.0, "Hf": 0.03, "Zr": 0.0, "Dy": 0.0}, "lowest_empty_state_shares": {"O": 0.4, "Si": 0.0, "Hf": 0.6, "Zr": 0.0, "Dy": 0.0}, "threshold_shift_V": -0.936, "largest_force_left_eV_per_angstrom": 0.099, "dopants": {"Dy": {"effective_coordination_number": 5.72, "oxygen_bond_angstrom": 2.316, "share_of_its_oxygens_on_Si": 0.46, "share_of_its_oxygens_on_Hf": 0.54}, "Zr": {"effective_coordination_number": 4.74, "oxygen_bond_angstrom": 2.038, "share_of_its_oxygens_on_Si": 0.36, "share_of_its_oxygens_on_Hf": 0.5}}, "Si_O_Si_bridges": 39, "oxygens_on_one_Si": 18, "O_O_bonds": 0}, "structure_from_the_learned_potentials": {"cell_angstrom": [10.5, 10.5, 29.0], "elements": "O O Si O Si O O O O O Si Si O O O O O O O Si O O Si O O O O O Si O O O O Si O Si O Si O O Si O O O Si O O O Si O Si Si Si Si Si O O O O O O O O O Si Si Si Si O Si O Si Hf O O O Hf Hf O O O O O O Hf Hf O O O O O O O O O O O O O O O Hf Hf O O Hf Hf O O Hf Hf O O O Hf O O Hf Hf Hf O Hf O O O O O Hf O O Hf Hf O Hf O O O O Hf Hf O O Hf Hf O O O O O O O O O Zr Zr Dy Dy O Zr Zr O O Zr O Zr O O", "tags": "00010011011110000011101100110101000001010110010010111111110011111000000011221221212122212111122122222211211112222122112211212112221121111212111211111111111111111111111", "positions_angstrom": [[3.497, 2.172, 6.196], [4.709, 10.22, 8.522], [0.591, 2.062, 8.557], [7.408, 2.538, 9.34], [2.102, 1.363, 6.206], [1.678, 7.81, 5.098], [0.915, 2.138, 10.13], [8.445, 1.626, 13.586], [9.574, 1.588, 8.214], [8.726, 0.312, 10.308], [6.046, 3.372, 9.112], [9.698, 5.432, 11.882], [2.846, 3.471, 11.458], [1.025, 2.388, 5.54], [9.637, 4.157, 6.288], [4.038, 8.484, 5.75], [7.383, 0.137, 8.165], [5.687, 0.768, 6.356], [4.67, 8.151, 10.529], [4.135, 4.431, 11.249], [9.758, 6.346, 10.514], [10.448, 8.305, 8.831], [4.826, 9.802, 10.147], [0.229, 4.181, 11.647], [1.365, 6.654, 7.478], [8.922, 6.267, 7.909], [8.042, 8.184, 9.667], [2.287, 7.759, 9.782], [2.509, 8.99, 5.856], [8.385, 8.986, 12.132], [2.26, 10.498, 5.33], [3.686, 10.368, 11.107], [4.19, 7.248, 8.126], [8.236, 1.189, 9.033], [9.948, 6.637, 5.563], [6.011, 10.142, 7.497], [7.526, 5.428, 5.869], [3.786, 7.115, 9.663], [5.747, 3.474, 6.27], [0.382, 7.127, 15.738], [4.978, 2.168, 6.81], [8.929, 3.498, 19.323], [10.107, 6.123, 13.326], [4.911, 2.234, 8.453], [9.001, 5.64, 6.417], [5.767, 2.079, 13.859], [5.216, 6.1, 6.23], [1.629, 1.094, 7.754], [1.278, 2.962, 11.475], [0.963, 3.523, 7.917], [7.884, 9.466, 10.668], [9.278, 7.212, 9.215], [5.984, 9.329, 18.507], [7.015, 1.15, 14.276], [8.986, 5.07, 19.038], [3.758, 5.639, 10.239], [5.396, 3.707, 10.536], [0.744, 5.107, 16.923], [6.573, 4.87, 8.323], [2.074, 9.091, 7.408], [8.569, 8.471, 14.707], [6.348, 10.008, 10.662], [6.667, 10.067, 13.799], [6.148, 0.412, 18.584], [7.509, 8.733, 13.478], [6.244, 4.941, 6.716], [4.938, 7.596, 6.758], [1.471, 7.997, 8.404], [6.199, 8.6, 7.03], [1.042, 6.544, 5.879], [1.518, 5.007, 5.595], [0.704, 3.779, 6.315], [9.455, 9.091, 19.597], [5.795, 8.971, 16.928], [6.274, 6.635, 22.087], [9.774, 4.112, 21.897], [3.578, 5.074, 18.774], [8.024, 5.52, 22.379], [8.02, 9.399, 23.833], [2.852, 9.696, 17.841], [6.274, 4.111, 21.895], [10.356, 5.874, 19.331], [2.774, 6.635, 22.089], [9.875, 0.009, 18.142], [4.523, 5.521, 22.379], [1.022, 0.272, 22.365], [8.027, 6.96, 23.899], [2.628, 6.94, 18.748], [9.773, 1.392, 22.079], [3.718, 9.829, 13.99], [5.731, 5.932, 18.118], [4.32, 0.856, 16.067], [4.926, 8.459, 19.419], [4.521, 9.4, 23.837], [4.524, 6.96, 23.902], [4.743, 4.92, 12.667], [6.271, 9.363, 21.884], [4.522, 4.146, 23.848], [9.774, 6.638, 22.077], [4.521, 1.704, 23.894], [9.774, 9.366, 21.882], [6.274, 8.11, 23.47], [1.254, 0.415, 17.064], [8.527, 0.333, 20.183], [2.774, 9.361, 21.883], [3.826, 9.215, 15.97], [0.756, 6.93, 17.908], [1.027, 1.125, 20.212], [3.518, 4.518, 16.893], [1.022, 5.52, 22.378], [9.774, 8.108, 23.464], [1.024, 4.146, 23.85], [1.023, 1.704, 23.896], [7.357, 0.972, 15.847], [2.774, 8.109, 23.47], [2.773, 1.387, 22.078], [2.747, 1.808, 17.898], [6.63, 4.912, 16.651], [9.774, 2.854, 23.477], [6.273, 2.853, 23.476], [7.89, 5.077, 14.933], [6.209, 6.811, 19.814], [8.022, 4.146, 23.852], [2.701, 3.846, 14.666], [2.772, 4.111, 21.894], [4.597, 5.831, 20.373], [5.487, 5.412, 15.058], [4.522, 0.271, 22.363], [1.019, 6.959, 23.899], [6.273, 1.388, 22.081], [9.803, 1.747, 19.374], [2.796, 2.242, 19.977], [8.023, 1.704, 23.898], [2.917, 8.994, 19.692], [0.914, 8.656, 19.662], [0.274, 2.215, 17.613], [8.508, 5.325, 17.463], [1.022, 9.399, 23.836], [4.966, 1.785, 17.741], [8.023, 0.274, 22.364], [2.003, 3.968, 19.199], [6.206, 3.123, 17.066], [1.776, 3.418, 16.619], [2.773, 2.853, 23.473], [1.087, 9.146, 12.827], [7.921, 5.787, 20.118], [6.613, 7.403, 13.254], [9.596, 8.093, 17.815], [10.067, 0.032, 15.39], [3.828, 0.361, 20.124], [1.172, 1.94, 12.738], [1.676, 1.591, 15.468], [3.543, 7.28, 15.86], [0.23, 8.711, 14.536], [3.559, 5.7, 14.644], [3.642, 1.741, 14.16], [8.233, 9.734, 16.578], [1.73, 9.374, 15.731], [6.671, 5.44, 13.302], [10.316, 1.762, 14.24], [7.353, 8.544, 19.054], [3.102, 7.005, 13.119], [9.844, 5.41, 15.304], [4.49, 3.119, 19.294], [2.99, 8.848, 12.442], [8.146, 4.959, 12.057], [10.438, 3.539, 15.072]]}, "structure_after_r2SCAN": {"cell_angstrom": [10.5, 10.5, 29.0], "elements": "O O Si O Si O O O O O Si Si O O O O O O O Si O O Si O O O O O Si O O O O Si O Si O Si O O Si O O O Si O O O Si O Si Si Si Si Si O O O O O O O O O Si Si Si Si O Si O Si Hf O O O Hf Hf O O O O O O Hf Hf O O O O O O O O O O O O O O O Hf Hf O O Hf Hf O O Hf Hf O O O Hf O O Hf Hf Hf O Hf O O O O O Hf O O Hf Hf O Hf O O O O Hf Hf O O Hf Hf O O O O O O O O O Zr Zr Dy Dy O Zr Zr O O Zr O Zr O O", "tags": "00010011011110000011101100110101000001010110010010111111110011111000000011221221212122212111122122222211211112222122112211212112221121111212111211111111111111111111111", "positions_angstrom": [[3.497, 2.172, 6.196], [4.709, 10.22, 8.522], [0.591, 2.062, 8.557], [7.397, 2.533, 9.345], [2.102, 1.363, 6.206], [1.678, 7.81, 5.098], [0.866, 2.138, 10.125], [8.271, 1.833, 13.297], [9.574, 1.588, 8.214], [8.73, 0.319, 10.303], [6.039, 3.372, 9.113], [9.583, 5.465, 11.809], [2.763, 3.511, 11.376], [1.025, 2.388, 5.54], [9.637, 4.157, 6.288], [4.038, 8.484, 5.75], [7.383, 0.137, 8.165], [5.687, 0.768, 6.356], [4.694, 8.169, 10.499], [4.064, 4.45, 11.181], [9.773, 6.342, 10.446], [10.448, 8.305, 8.831], [4.831, 9.815, 10.136], [0.099, 4.178, 11.627], [1.365, 6.654, 7.478], [8.922, 6.267, 7.909], [8.036, 8.198, 9.681], [2.292, 7.798, 9.781], [2.509, 8.99, 5.856], [8.365, 9.063, 12.156], [2.26, 10.498, 5.33], [3.653, 10.416, 11.013], [4.19, 7.248, 8.126], [8.236, 1.189, 9.033], [9.948, 6.637, 5.563], [6.011, 10.142, 7.497], [7.526, 5.428, 5.869], [3.785, 7.144, 9.661], [5.747, 3.474, 6.27], [0.376, 7.278, 15.51], [4.978, 2.168, 6.81], [8.634, 3.881, 19.081], [9.957, 6.219, 13.202], [4.911, 2.234, 8.453], [9.001, 5.64, 6.417], [5.574, 2.098, 13.608], [5.216, 6.1, 6.23], [1.629, 1.094, 7.754], [1.2, 3.01, 11.438], [0.963, 3.523, 7.917], [7.878, 9.488, 10.672], [9.266, 7.232, 9.196], [5.784, 9.665, 18.323], [6.907, 1.369, 14.106], [8.73, 5.458, 18.838], [3.713, 5.645, 10.158], [5.347, 3.722, 10.51], [0.314, 5.33, 16.824], [6.573, 4.87, 8.323], [2.074, 9.091, 7.408], [8.455, 8.361, 14.683], [6.342, 10.036, 10.678], [6.756, 10.146, 13.964], [5.948, 0.736, 18.397], [7.44, 8.762, 13.458], [6.244, 4.941, 6.716], [4.938, 7.596, 6.758], [1.471, 7.997, 8.404], [6.199, 8.6, 7.03], [1.042, 6.544, 5.879], [1.518, 5.007, 5.595], [0.704, 3.779, 6.315], [9.184, 9.464, 19.341], [5.604, 9.29, 16.747], [5.954, 7.112, 21.819], [9.454, 4.589, 21.63], [3.324, 5.434, 18.526], [7.704, 5.996, 22.112], [7.7, 9.876, 23.565], [2.668, 10.089, 17.682], [5.954, 4.587, 21.628], [10.086, 6.276, 19.161], [2.454, 7.111, 21.821], [9.539, 0.354, 17.884], [4.203, 5.997, 22.111], [0.702, 0.749, 22.097], [7.707, 7.437, 23.632], [2.368, 7.337, 18.508], [9.453, 1.868, 21.811], [3.505, 10.054, 13.864], [5.438, 6.176, 17.892], [4.096, 1.138, 15.931], [4.685, 8.826, 19.21], [4.201, 9.876, 23.569], [4.204, 7.436, 23.634], [4.604, 4.968, 12.601], [5.951, 9.84, 21.616], [4.202, 4.623, 23.58], [9.454, 7.114, 21.81], [4.202, 2.181, 23.626], [9.454, 9.842, 21.614], [5.954, 8.586, 23.202], [0.994, 0.702, 16.943], [8.222, 0.704, 19.927], [2.454, 9.837, 21.615], [3.615, 9.508, 15.835], [0.516, 7.244, 17.673], [0.702, 1.511, 19.945], [3.05, 5.074, 16.619], [0.702, 5.997, 22.11], [9.454, 8.584, 23.196], [0.704, 4.623, 23.582], [0.703, 2.18, 23.628], [7.313, 1.427, 15.669], [2.454, 8.586, 23.202], [2.453, 1.863, 21.81], [2.441, 2.183, 17.692], [6.399, 5.114, 16.475], [9.454, 3.33, 23.209], [5.953, 3.329, 23.208], [7.671, 5.088, 14.763], [5.917, 7.133, 19.541], [7.702, 4.622, 23.584], [2.548, 3.997, 14.511], [2.452, 4.587, 21.626], [4.25, 6.289, 20.122], [5.299, 5.689, 14.915], [4.202, 0.747, 22.096], [0.699, 7.435, 23.632], [5.953, 1.864, 21.813], [9.462, 2.11, 19.099], [2.446, 2.685, 19.766], [7.703, 2.18, 23.63], [2.66, 9.338, 19.49], [0.66, 9.071, 19.412], [-0.024, 2.519, 17.378], [8.218, 5.719, 17.275], [0.702, 9.875, 23.568], [4.612, 2.021, 17.667], [7.703, 0.75, 22.096], [1.703, 4.374, 18.95], [5.751, 3.39, 16.872], [1.457, 3.718, 16.402], [2.453, 3.329, 23.206], [0.934, 9.282, 12.694], [7.642, 6.165, 19.889], [6.474, 7.525, 13.105], [9.41, 8.443, 17.527], [9.782, 0.208, 15.087], [3.578, 0.831, 19.85], [1.124, 1.998, 12.699], [1.395, 1.808, 15.332], [3.419, 7.6, 15.616], [0.068, 8.903, 14.403], [3.354, 5.912, 14.532], [3.422, 1.938, 14.008], [7.945, 10.001, 16.27], [1.487, 9.631, 15.654], [6.518, 5.542, 13.158], [10.103, 1.985, 14.07], [7.131, 8.845, 18.855], [2.962, 7.137, 12.925], [9.59, 5.662, 15.189], [4.161, 3.53, 19.093], [2.826, 8.993, 12.334], [8.008, 5.06, 11.908], [10.249, 3.807, 14.863]]}, "notes_on_the_results": {"known_limit": "Where our DFT code holds a lanthanide's 4f shell in the core, it uses pslibrary's PAW files with an added f projector. That projector was set by agreement with VASP, so a repeat in VASP isn't wholly independent. "}, "run_times": ["melt and quench of 2 cells with the learned potential PET-MAD, 64 runs (167 atoms): 2,020 to 5,222 s each on 4 vCPUs (AMD EPYC, Intel Xeon).", "r²SCAN relaxation in our DFT code, 128 runs (167 atoms): 122 to 805 s each on 16 vCPUs (AMD EPYC, Intel Xeon).", "HSE06 single point in our DFT code, 4 runs (167 atoms): 458 to 646 s each on 16 vCPUs (AMD EPYC)."]}